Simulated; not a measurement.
{"formula": "TlLuP2S6", "space_group": "P2_1", "property": "spin–orbit splittings at the band edges", "method": {"name": "r²SCAN with spin–orbit coupling", "program": "dft", "known_error": "In our tests on 11 semiconductors with no atom heavier than tellurium, r²SCAN's split-off energies were typically 5% under the measured ones (in Carrier and Wei, arXiv:cond-mat/0403409), while its gaps are usually too narrow, and its spin splittings have had only one test against measurement (Sakano et al., arXiv:1205.3005)."}, "notes": ["The bands, and so the gap, were made self-consistent with spin–orbit coupling, with no atom moved.", "Coordinates of k are in the reciprocal axes of the conventional cell.", "The remaining notes are on the crystal's structure and ground state.", "The gap in r²SCAN is typically 20 to 30% too narrow, by our tests."], "structure": {"cell": {"a": 6.433, "b": 7.2, "c": 10.248, "beta": 93.81}, "sites": [["Tl", "2a", 0.1865, 0, 0.5009], ["Lu", "2a", 0.2839, 0.7759, 0.9989], ["P", "2a", 0.1665, 0.289, 0.8333], ["P", "2a", 0.2994, 0.518, 0.7188], ["S", "2a", 0.0937, 0.7235, 0.7404], ["S", "2a", 0.1086, 0.7012, 0.2458], ["S", "2a", 0.1203, 0.4137, 0.0096], ["S", "2a", 0.3357, 0.4317, 0.5385], ["S", "2a", 0.3998, 0.0936, 0.8442], ["S", "2a", 0.4452, 0.0851, 0.1584]], "relaxed_in": "r²SCAN", "starting_structure": "a guess, made by putting other elements into another crystal's structure, and relaxing or resizing it with learned potentials"}, "values": {"r²SCAN_gap_without_the_coupling_eV": 2.57, "r²SCAN_gap_with_the_coupling_eV": 2.55, "valence_top_at": "zone-boundary point k = (0.5, 0, −0.5)", "conduction_bottom_at": "Γ", "valence_spin_splitting_meV": 0, "valence_spin_splitting_coefficient_α_eV_Å": 0.07, "conduction_spin_splitting_meV": 0, "conduction_spin_splitting_coefficient_α_eV_Å": 0.06}, "ground_state": {"method": "r²SCAN", "program": "dft", "energy_above_hull_meV_per_atom": 0, "magnetic_order": "none"}, "notes_on_the_results": {"notes": ["Without the coupling, neither edge is a threefold level that lies clear of the other bands, so no split-off energy is given.", "Spins at the valence edge: the band's two branches lie within 1 meV of each other. Near the zone-boundary point k = (0.5, 0, −0.5) they part by 2αk, with a linear coefficient α of 0.07 eV Å along [3 0 −2] and next to nothing across it. The spins keep mostly to one axis, along [0 0 1]. Their component along it makes up 91% of their squared length, with each direction of k weighted by its splitting squared. Rashba's pattern makes up 10% of the spins' squared length, with the same weights.", "Spins at the conduction edge: the band's two branches lie within 1 meV of each other. Near Γ they part by 2αk, with a linear coefficient α of 0.06 eV Å along [3 0 1], under 0.05 along [0 1 0], and next to nothing at right angles to both. The spins mix Rashba's pattern with a radial one. Their component along any one axis makes up at most 74% of their squared length, with each direction of k weighted by its splitting squared. Rashba's pattern makes up 44% of the spins' squared length, with the same weights."]}, "run_times": {"this_property": ["r²SCAN+SOC single point with band energies (20 atoms, 24 k-points, with a search for the band edges over many further k-points): 3.4 min on 16 vCPUs (Intel Xeon)."]}}